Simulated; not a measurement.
{"formula": "FeNiPd6", "space_group": "P4/mmm", "property": "relaxed structure and formation energy", "method": {"name": "r²SCAN", "program": "dft", "known_error": "On magnetic metals in our tests, it missed measured formation enthalpies by 0.08 eV per atom and volumes by 2% on average. Its competing phases and elements may have used any of our builds. Put on one zero, their energies agreed within 0.13 meV per atom in nine of ten, but about one magnetic run in fifty ended in another state."}, "notes": ["A learned potential took the relaxation's first steps, and DFT finished it. No distortion of lower symmetry was looked for, except any that an order of spins or orbitals brings, so the crystal may be unstable against one.", "The hull is built from a list of measured and predicted phases of these elements, in the same method. Most of those were relaxed by a learned potential and then loosely by DFT, which in a few left the potential's cell as it was.", "In our tests the cohesive energies of 22 transition metals missed by 0.4 eV per atom on average, and a compound carries its elements' errors in proportion.", "The states at the Fermi level are averaged over about 0.1 eV.", "A label such as Pd1 counts that element's sites, in the structure's order.", "The formation energy is relative to ferromagnetic bcc Fe, ferromagnetic fcc Ni and fcc Pd (ferromagnetic in r²SCAN, unlike the real metal; the moments lower that metal by about 10 meV per Pd atom).", "Our list of phases has no other structure of this formula, so none was compared.", "r²SCAN puts the magnetic metals Cr, Fe and Co too low in energy beside many of their compounds, so one that has been made can seem unstable, most of all where that element is among its competing phases. In our tests, the formation energies of CoSb, Co₂P, Zr₂Co, HfCo₂, FeGe, FeSi and Cr₃Si lay about 0.1 to 0.2 eV per atom above measured ones, but those of Pt's alloys with Cr or Fe (CrPt₃, FePt, FePt₃ and Fe₃Pt) lay about as far below.", "r²SCAN can give a metal moments that are too large, or that the real one lacks, and can choose the wrong order."], "structure": {"cell": {"a": 3.857, "c": 7.665}, "sites": [["Fe", "1a", 0, 0, 0], ["Ni", "1b", 0, 0, 0.5], ["Pd", "1c", 0.5, 0.5, 0], ["Pd", "1d", 0.5, 0.5, 0.5], ["Pd", "4i", 0, 0.5, 0.2486]], "relaxed_in": "r²SCAN", "before_relaxation": {"source": "a guess, made by putting other elements into another crystal's structure, and relaxing or resizing it with learned potentials", "space_group": "P4/mmm", "cell": {"a": 3.858, "c": 7.677}, "sites": [["Fe", "1a", 0, 0, 0], ["Ni", "1b", 0, 0, 0.5], ["Pd", "1c", 0.5, 0.5, 0], ["Pd", "1d", 0.5, 0.5, 0.5], ["Pd", "4i", 0, 0.5, 0.2483]]}}, "values": {"formation_energy_eV_per_atom": -0.067, "energy_above_hull_meV_per_atom": 44, "cohesive_energy_eV_per_atom": 4.31, "band_gap_eV": 0.0, "states_at_fermi_level_per_eV_per_atom": 0.84, "unenhanced_sommerfeld_coefficient_mJ_per_K2_per_mol_of_atoms": 1.97, "density_g_per_cm3": 10.97, "volume_Å3_per_atom": 14.25, "magnetic_order": "ferromagnetic", "kind_of_order_is_decided_in_this_method": true, "net_moment_μB_per_formula_unit": 6.35, "dimensions_of_bonding": 3, "is_polar": false, "nearest_neighbours_Å": {"Fe–Pd": 2.71, "Pd–Pd": 2.71, "Ni–Pd": 2.73}, "neighbours": {"Fe": "12 Pd (8 at 2.71 and 4 at 2.73 Å) [cuboctahedron]", "Ni": "12 Pd at 2.73 Å [cuboctahedron]", "Pd1": "8 Pd at 2.71 Å and 4 Fe at 2.73 Å [cuboctahedron]", "Pd2": "8 Pd at 2.73 Å and 4 Ni at 2.73 Å [cuboctahedron]", "Pd3": "2 Fe at 2.71 Å, 8 Pd (2 at 2.71 and 6 at 2.73 Å) and 2 Ni at 2.73 Å [cuboctahedron]"}, "shortest_distances_of_other_pairs_Å": {"Fe–Ni": 3.83, "Fe–Fe": 3.86, "Ni–Ni": 3.86}, "lowest_mixture_of_other_formulas": [{"formula": "FePd8", "space_group": "I4/mmm", "share_of_atoms": 0.375, "formation_energy_eV_per_atom": -0.104, "structure_is_from": "OQMD"}, {"formula": "FeNi2Pd6", "space_group": "Fmmm", "share_of_atoms": 0.375, "formation_energy_eV_per_atom": -0.102, "structure_is_from": "OQMD"}, {"formula": "FeNiPd4", "space_group": "Cmmm", "share_of_atoms": 0.25, "formation_energy_eV_per_atom": -0.137, "structure_is_by_analogy": true}], "energy_above_that_mixture_meV_per_atom": 44}, "notes_on_the_results": {"notes": ["The relaxed crystal is itself among the listed phases, one built by analogy with a form of FeNiPt₆."]}, "run_times": {"relaxation_and_ground_state": ["The learned potential PET-OMat, first guess at the structure, which DFT may not use (8 atoms): 8 s on 4 vCPUs (AMD EPYC).", "r²SCAN single point, 8 runs: from 12 s (8 atoms, 294 k-points, light settings) to 72 s (8 atoms, 810 k-points, spin-polarised) on 4 vCPUs (Intel Xeon), summing to 4.5 min.", "r²SCAN single point, 4 runs (spin-polarised): from 16 s (16 atoms, 192 k-points, light settings) to 63 s (16 atoms, 392 k-points) on 16 vCPUs, summing to 2.3 min.", "r²SCAN relaxation, 3 runs (spin-polarised): from 23 s (8 atoms, 384 k-points, 4 steps) to 35 s (16 atoms, 392 k-points, 5 steps) on 16 vCPUs, summing to 84 s.", "r²SCAN single point, 3 runs (spin-polarised, light settings): from 34 s (16 atoms, 147 k-points) to 45 s (16 atoms, 150 k-points) on 4 vCPUs (Intel Xeon), summing to 2.0 min.", "r²SCAN relaxation (16 atoms, 196 k-points, spin-polarised, 6 steps): 82 s on 16 vCPUs (AMD EPYC).", "r²SCAN single point with band energies (8 atoms, 810 k-points, bands at 175 k-points, spin-polarised): 35 s on 16 vCPUs (Intel Xeon).", "Together these used 1.9 vCPU-hours."]}}